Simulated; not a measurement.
{"material": "amorphous Ge₄₃Se₅₇", "family": "selector and phase-change alloys", "design": {"base": "Ge", "second": "Se", "second_percent": 57, "third": null, "third_percent": 0, "fourth": null, "fourth_percent": 0}, "nominal_atomic_percent": {"Ge": 43.0, "Se": 57.0}, "method": "One cell of this glass, which learned potentials quenched from the melt and DFT then relaxed. One cell's values scatter about the glass's. The melts were cooled under a load, which was chosen to bring six trial glasses near their measured densities. So fast a quench leaves more disorder than a real glass has, and the composition may really crystallise or unmix. VASP then calculated the cells in r²SCAN+rVV10 at one k-point, without spin. A cell counts as relaxed if no force is over 0.15 eV/Å. A learned potential proposes how the ions follow a strain or a field, and directions in which it slides are pinned. That can leave one cell's modulus a fifth too high. The moduli are Voigt's averages, an upper bound. Neighbours are counted within 0.4 Å of the sum of their covalent radii but not across four-membered rings, and their means are over the atoms. The mean bond length averages each kind of bond's median. The formation energy is from the elements' crystals and molecules, whose runs had their own cutoff and k-meshes, with no correction. The electrons' responses are plain r²SCAN's. The spectrum is of independent electrons on a finer mesh, with the empty bands raised by HSE06's shift. Tauc's line is fitted where α is 100,000 to 400,000 per cm. The index is at 1550 nm, from that spectrum alone. The index leaves out the defects' absorption, below the Tauc gap or under 0.25 eV in r²SCAN. A nearly gapless cell's index can be a fifth from the others'.", "check_against_measurements": {"summary": "Against measurements on chalcogenide films and glasses, this method's mean error, and its root-mean-square error in a change, were: density 3% low and 4% (32 cases, and 1 with no value); Young's modulus 14% low and 20% (32 cases); index 7% high and 11% (18 cases); dielectric constant κ 4% high and 24% (8 cases, and 2 with no value); Tauc gap 22% low and 29% (27 cases). Over amorphous materials of all sorts, they were 1% high and 2% for 50 bond lengths, and 1% high and 13% for 53 coordination numbers. Between like materials the Tauc gap did no better than predicting no change. There were too few cases to judge dielectric constant κ. No formation energy or thermal conductivity was compared.", "properties": {"density": {"bar": "met", "least_change_taken_as_resolved": "10%"}, "Young's modulus": {"bar": "missed, with an error in a change of 20%, against a bar of 13% and 44% for predicting no change", "least_change_taken_as_resolved": "22%"}, "refractive index": {"bar": "missed, with an error in a change of 11%, against a bar of 3.5% and 22% for predicting no change", "least_change_taken_as_resolved": "13%"}, "mean bond length": {"bar": "missed, with an error in a change of 2.7% among films, against a bar of 2% and 22% for predicting no change", "least_change_taken_as_resolved": "4%"}, "mean coordination number": {"bar": "missed, with an error in a change of 13% (15% among films), against a bar of 10% and 69% for predicting no change", "least_change_taken_as_resolved": "17%"}}, "failed": {"Tauc gap, between like materials": "an error in a change of 29%, against a bar of 9% and 24% for predicting no change"}}, "atoms_in_the_cell": {"Ge": 43, "Se": 57}, "density_g_per_cm3": 4.522, "youngs_modulus_gpa": 20.54, "mean_coordination": 2.82, "mean_bond_length_angstrom": 2.468, "formation_energy_ev_per_atom": -0.163, "bulk_modulus_gpa": 16.715, "shear_modulus_gpa": 7.929, "failures": [], "structure_from_the_learned_potential": {"cubic_cell_side_angstrom": 14.009, "positions_angstrom": {"Ge": [[2.135, 10.703, 4.729], [11.59, 2.697, 10.793], [7.863, 3.786, 11.048], [8.933, 1.356, 4.581], [13.205, 6.357, 7.312], [6.513, 12.062, 8.154], [2.149, 1.793, 2.353], [6.614, 7.119, 11.111], [4.187, 4.051, 12.739], [7.302, 5.972, 3.79], [8.808, 10.032, 12.976], [1.858, 9.459, 11.038], [1.612, 6.972, 8.117], [3.445, 13.462, 8.218], [11.012, 11.567, 5.099], [7.837, 13.121, 12.193], [12.834, 9.535, 3.577], [3.875, 9.493, 7.809], [3.649, 12.741, 2.908], [0.308, 12.191, 9.46], [0.044, 3.435, 8.402], [7.532, 2.924, 2.454], [6.49, 13.897, 6.567], [10.796, 0.03, 5.774], [0.523, 10.205, 0.256], [12.079, 1.298, 2.876], [0.951, 4.298, 0.158], [2.952, 4.849, 5.228], [6.158, 8.748, 1.446], [13.716, 6.968, 12.664], [13.874, 4.146, 4.423], [6.28, 11.436, 0.81], [12.218, 10.106, 11.634], [9.297, 0.196, 8.966], [8.938, 11.241, 2.055], [7.264, 5.354, 0.106], [7.106, 5.376, 8.032], [13.266, 2.513, 13.717], [10.092, 6.456, 9.641], [1.649, 2.861, 10.555], [10.189, 7.911, 5.407], [4.563, 0.592, 0.233], [0.71, 12.647, 13.139]], "Se": [[2.978, 3.968, 1.334], [1.054, 6.119, 4.205], [12.627, 12.446, 11.684], [1.941, 8.457, 13.191], [13.83, 1.448, 11.645], [11.484, 0.207, 8.071], [11.662, 7.473, 3.591], [8.704, 11.89, 8.963], [9.241, 4.238, 8.878], [4.547, 0.992, 2.836], [9.742, 12.089, 13.69], [10.034, 9.362, 11.027], [13.744, 6.144, 0.932], [4.616, 11.096, 4.202], [8.908, 5.896, 5.554], [7.741, 1.546, 7.738], [7.91, 7.581, 8.942], [13.721, 9.082, 10.02], [3.634, 1.937, 11.586], [11.213, 7.794, 7.601], [8.711, 5.998, 12.297], [1.648, 5.039, 12.018], [9.587, 1.01, 11.158], [6.103, 9.926, 7.234], [8.786, 8.817, 1.051], [6.603, 3.115, 13.916], [3.858, 12.043, 0.563], [6.972, 13.969, 0.373], [1.453, 12.874, 3.596], [6.548, 10.535, 12.449], [11.588, 11.405, 2.686], [13.2, 0.482, 0.956], [8.788, 5.269, 1.977], [13.034, 5.403, 9.564], [3.091, 7.903, 6.296], [12.961, 0.544, 4.926], [12.333, 3.659, 2.656], [5.399, 6.734, 0.243], [1.69, 2.608, 4.782], [5.683, 4.932, 10.29], [7.437, 13.406, 4.495], [2.167, 11.797, 11.211], [1.409, 0.434, 8.787], [12.421, 4.239, 6.306], [12.365, 9.17, 13.818], [13.063, 10.428, 5.76], [6.307, 8.074, 3.788], [0.919, 9.251, 2.457], [11.257, 3.582, 13.111], [2.42, 11.374, 7.473], [5.091, 12.882, 9.852], [4.284, 0.744, 6.434], [9.111, 10.021, 5.219], [2.227, 4.623, 7.697], [5.922, 4.101, 3.944], [9.928, 0.542, 2.429], [3.832, 8.6, 10.039]]}}, "structure_relaxed_by_dft": {"cubic_cell_side_angstrom": 14.095, "positions_angstrom": {"Ge": [[2.459, 10.79, 4.864], [11.532, 2.499, 10.874], [7.671, 3.861, 11.189], [9.195, 1.586, 4.467], [13.313, 6.534, 7.564], [6.7, 12.212, 7.937], [1.889, 1.759, 2.581], [6.526, 7.301, 11.113], [4.093, 4.228, 13.161], [7.324, 5.991, 3.922], [8.784, 10.132, 13.304], [2.083, 9.186, 10.803], [1.618, 7.098, 8.544], [3.574, 13.624, 8.183], [11.175, 11.623, 5.145], [7.675, 12.86, 12.02], [12.964, 9.576, 3.538], [4.139, 9.691, 8.026], [3.585, 12.686, 2.693], [14.05, 12.059, 9.808], [14.055, 3.507, 8.521], [7.637, 3.011, 2.538], [6.631, 0.014, 6.408], [10.927, 0.074, 5.764], [0.532, 10.05, 0.139], [12.391, 1.361, 2.871], [0.774, 4.306, 0.038], [3.105, 4.979, 5.554], [6.303, 8.879, 1.637], [14.082, 7.039, 12.505], [0.084, 4.232, 4.605], [6.187, 11.604, 0.888], [12.043, 10.172, 11.793], [9.408, 0.239, 8.887], [8.997, 11.338, 2.26], [7.282, 5.448, 0.21], [7.053, 5.383, 8.164], [13.405, 2.38, 13.642], [10.043, 6.64, 9.659], [1.886, 2.573, 10.488], [10.282, 7.923, 5.401], [3.769, 14.067, 13.51], [0.804, 12.446, 13.219]], "Se": [[2.722, 3.893, 1.354], [1.242, 6.236, 4.404], [12.603, 12.488, 12.007], [2.109, 8.456, 13.22], [14.036, 1.302, 11.616], [11.624, 0.35, 8.059], [11.793, 7.486, 3.622], [8.931, 12.011, 8.647], [9.219, 4.301, 9.141], [4.183, 0.835, 1.968], [9.532, 12.299, 13.9], [9.8, 9.5, 11.288], [13.549, 6.129, 0.64], [4.847, 11.519, 4.28], [8.962, 5.943, 5.668], [7.898, 1.631, 7.639], [7.82, 7.665, 8.934], [13.302, 9.526, 9.958], [3.953, 2.04, 11.903], [11.221, 7.953, 7.613], [8.684, 5.917, 12.452], [1.725, 5.008, 12.059], [9.539, 0.912, 11.147], [6.207, 10.11, 6.974], [8.924, 8.908, 1.259], [6.613, 3.198, 0.149], [3.728, 11.351, 0.708], [6.306, 13.97, 13.739], [1.486, 12.81, 3.684], [6.5, 10.438, 12.758], [11.702, 11.479, 2.705], [13.612, 0.478, 1.015], [8.823, 5.381, 2.093], [12.941, 5.397, 9.704], [3.18, 7.935, 6.793], [13.138, 0.607, 4.98], [12.728, 3.734, 2.752], [5.446, 6.89, 0.393], [1.889, 2.738, 5.089], [5.563, 5.107, 10.313], [7.51, 13.88, 4.244], [2.08, 11.716, 11.224], [1.632, 0.566, 8.826], [12.648, 4.346, 6.462], [12.424, 9.048, 13.848], [13.223, 10.44, 5.751], [6.324, 8.096, 3.963], [0.897, 9.175, 2.379], [11.23, 3.182, 13.251], [2.545, 11.483, 7.549], [5.318, 13.025, 9.713], [4.4, 0.802, 6.357], [9.241, 10.067, 5.168], [2.172, 4.76, 7.998], [5.937, 4.108, 4.011], [10.213, 0.705, 2.344], [4.613, 9.251, 10.285]]}}, "run_times": ["melt and quench on a learned NEP in LAMMPS, and an anneal on PET-MAD-S 1.6, 6 runs (100 atoms): 814 to 898 s each on 4 vCPUs (Intel Xeon).", "r²SCAN+rVV10 relaxation in VASP, 6 runs (100 atoms): 328 to 1,260 s each on 16 vCPUs (AMD EPYC, Intel Xeon).", "r²SCAN response to a field in VASP, 4 runs (100 atoms): 1,115 to 2,307 s each on 16 vCPUs (AMD EPYC, Intel Xeon).", "r²SCAN+rVV10 force constants in VASP, 4 runs (100 atoms): 398 to 4,824 s each on 16 vCPUs (AMD EPYC, Intel Xeon).", "r²SCAN+rVV10 elastic constants in VASP, 6 runs (100 atoms): 654 to 1,059 s each on 16 vCPUs (AMD EPYC, Intel Xeon).", "HSE06 levels in VASP, 4 runs (100 atoms): 117 to 226 s each on 16 vCPUs (AMD EPYC, Intel Xeon).", "r²SCAN optical spectrum in VASP, 4 runs (100 atoms): 336 to 565 s each on 16 vCPUs (AMD EPYC, Intel Xeon)."]}